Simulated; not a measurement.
{"material": "amorphous Si₀.₈Zr₀.₂O₂ on GaN", "family": "amorphous insulators on GaN and silicon carbide", "design": {"channel": "GaN", "host": "Si", "guest": "Zr", "share": 0.2, "nitrogen": 0}, "what": "one cell of amorphous Si₀.₈Zr₀.₂O₂", "formula": "Zr7O70Si28", "method": "Quenched from the melt with the learned potential PET-MAD, which also gave the vibrations, and relaxed with its cell in r²SCAN (our DFT code). The gap with vibrations is from one snapshot, so its difference from the gap at rest is noisy. A gap is at Γ. It passes over one filled level for every 20 anions, and up to as many empty ones that are spread over fewer than ten atoms. The optical permittivity is from r²SCAN in VASP.", "check_against_measurements": {"summary": "Barriers for holes were compared with 18 photoemission values from three groups, mostly of simple oxides on GaN. A change of insulator within one group's values was 0.63 eV off, against 1.03 eV for predicting no change, but among the metal oxides alone it was hardly better than predicting no change. Barriers for electrons failed the same check (1.6 eV off, no better than no change), and oxynitrides, the interface's own dipole and the other properties are unchecked.", "properties": {"barrier for holes": {"bar": "missed, with an error in a change of 0.63 eV, where 0.5 was allowed and predicting no change gives 1.03", "least_change_taken_as_resolved": "0.65 eV"}}, "failed": {"barrier for electrons": "an error in a change of 1.63 eV, against a bar of 0.50 and 1.60 for predicting no change"}}, "known_limit": "Against 12 measured cases on GaN and SiC, ten of this method's conduction edges were within about 0.8 eV, as often high as low. MgO's was about 3 eV too low, and that of an oxide of Al and Ti 1.5 eV too high. So a change in the barrier for electrons between insulators was no better than predicting none.", "caveats": ["By our own rule, a cell is partly crystallised if its cations' strongest Bragg peak is over half a perfect crystal's. Glassy ones have 0.15 to 0.4 of it, and some lie between.", "The hybrid's gaps of these glasses can miss those of real films by about 2 eV either way. Silica's is 9.9 eV against a measured 8.9 (Afanas'ev and Stesmans, 2000), and MgO's barriers on GaN are 2.3 eV for holes and 0.1 for electrons, against a measured 1.2 and 2.8 (Supardan and colleagues, 2019)."], "quench_ps": 13.8, "partly_crystallised": false, "density_g_cm3": 2.665, "optical_permittivity_zz": 2.448, "gap_ev": {"r2scan": 5.248, "hse06": 6.391, "dielectric_dependent_pbe0": 8.959, "dielectric_dependent_pbe0_with_vibrations": 9.114}, "cations": {"Si": {"anions_around": 4.0, "median_bond_angstrom": 1.619}, "Zr": {"anions_around": 5.0, "median_bond_angstrom": 2.015}}, "largest_force_left_ev_angstrom": 0.02, "structure_from_learned_potential": {"lattice_angstrom": [[11.638, 0.0, 0.0], [0.0, 11.638, 0.0], [0.0, 0.0, 11.638]], "sites_fractional": [["O", 0.008, 0.4287, 0.5279], ["Si", 0.3045, 0.5891, 0.4054], ["Si", 0.1226, 0.9158, 0.9383], ["O", 0.5963, 0.0899, 0.2907], ["Si", 0.2885, 0.0784, 0.8307], ["Si", 0.0034, 0.6101, 0.218], ["O", 0.9303, 0.914, 0.2399], ["O", 0.969, 0.8287, 0.6328], ["O", 0.8919, 0.691, 0.2361], ["O", 0.7013, 0.1775, 0.4637], ["O", 0.5695, 0.4095, 0.2637], ["O", 0.6124, 0.5064, 0.5598], ["O", 0.8589, 0.1804, 0.2861], ["Zr", 0.8179, 0.1649, 0.7627], ["O", 0.1085, 0.323, 0.3499], ["Zr", 0.0317, 0.116, 0.3741], ["Si", 0.7954, 0.7553, 0.9377], ["Si", 0.2541, 0.6719, 0.176], ["Si", 0.6277, 0.7694, 0.3626], ["Si", 0.1857, 0.1799, 0.6132], ["O", 0.6556, 0.1267, 0.7855], ["O", 0.2747, 0.7169, 0.4442], ["O", 0.5239, 0.5881, 0.8325], ["O", 0.3223, 0.7917, 0.1857], ["O", 0.6007, 0.977, 0.4991], ["Si", 0.5453, 0.6567, 0.9537], ["Si", 0.3036, 0.7088, 0.942], ["O", 0.1989, 0.0289, 0.9243], ["O", 0.5832, 0.8779, 0.7017], ["Zr", 0.6475, 0.4857, 0.3912], ["O", 0.3999, 0.4903, 0.6746], ["O", 0.2692, 0.6223, 0.0472], ["O", 0.4696, 0.1416, 0.4775], ["O", 0.9202, 0.1982, 0.89], ["O", 0.1175, 0.6881, 0.2002], ["Si", 0.9163, 0.9362, 0.1022], ["O", 0.3297, 0.9219, 0.3645], ["Si", 0.5906, 0.0948, 0.4278], ["Si", 0.5393, 0.8727, 0.5714], ["O", 0.7598, 0.4593, 0.0696], ["O", 0.8773, 0.0149, 0.7186], ["O", 0.1223, 0.3007, 0.9554], ["O", 0.6554, 0.6383, 0.3258], ["Si", 0.8336, 0.1891, 0.1419], ["Si", 0.9662, 0.3125, 0.5902], ["O", 0.4371, 0.7478, 0.9645], ["O", 0.4184, 0.9989, 0.1691], ["O", 0.4779, 0.27, 0.0684], ["O", 0.0452, 0.9314, 0.0523], ["Si", 0.3968, 0.536, 0.8056], ["O", 0.9767, 0.7755, 0.418], ["O", 0.0217, 0.5313, 0.3301], ["O", 0.2173, 0.0889, 0.7109], ["O", 0.5462, 0.5576, 0.0506], ["O", 0.8277, 0.8146, 0.8155], ["Si", 0.4773, 0.4813, 0.5623], ["O", 0.1637, 0.8815, 0.5237], ["Si", 0.8041, 0.2455, 0.4017], ["Si", 0.8846, 0.8046, 0.3164], ["O", 0.3247, 0.2564, 0.3541], ["O", 0.43, 0.5612, 0.4565], ["O", 0.9303, 0.4189, 0.9249], ["Si", 0.2923, 0.8505, 0.4782], ["O", 0.248, 0.3244, 0.1572], ["O", 0.1497, 0.1359, 0.2526], ["O", 0.2978, 0.2568, 0.5838], ["O", 0.8542, 0.3062, 0.6682], ["O", 0.9768, 0.5307, 0.1091], ["O", 0.037, 0.8973, 0.8323], ["O", 0.937, 0.2705, 0.0969], ["Si", 0.0247, 0.8675, 0.5121], ["Zr", 0.6001, 0.4008, 0.1022], ["Si", 0.0879, 0.447, 0.4148], ["O", 0.5936, 0.0164, 0.9992], ["O", 0.3338, 0.1974, 0.8808], ["O", 0.783, 0.379, 0.3851], ["O", 0.1486, 0.1244, 0.4927], ["O", 0.9718, 0.985, 0.4607], ["O", 0.3058, 0.5797, 0.267], ["O", 0.4743, 0.3563, 0.5], ["O", 0.2105, 0.8094, 0.943], ["O", 0.7531, 0.833, 0.3511], ["O", 0.8551, 0.0604, 0.0936], ["Si", 0.213, 0.2596, 0.2712], ["Si", 0.387, 0.2512, 0.477], ["Si", 0.9266, 0.8891, 0.75], ["Zr", 0.5653, 0.9909, 0.8327], ["O", 0.3611, 0.4388, 0.8963], ["O", 0.7026, 0.2292, 0.1201], ["O", 0.3971, 0.8705, 0.5685], ["O", 0.0749, 0.2554, 0.655], ["O", 0.4002, 0.9996, 0.8123], ["O", 0.5851, 0.764, 0.496], ["Si", 0.8755, 0.5101, 0.0147], ["Si", 0.9855, 0.2963, 0.9653], ["O", 0.9246, 0.2276, 0.479], ["O", 0.8552, 0.6316, 0.9489], ["Si", 0.4023, 0.8879, 0.2486], ["O", 0.6572, 0.7403, 0.9452], ["Zr", 0.292, 0.3169, 0.9897], ["Zr", 0.5421, 0.1131, 0.126], ["O", 0.2108, 0.4984, 0.4545], ["O", 0.5268, 0.8288, 0.2848], ["O", 0.3025, 0.6393, 0.8209], ["O", 0.8364, 0.8423, 0.0391]]}, "structure_after_r2scan": {"lattice_angstrom": [[11.228, -0.01, 0.054], [-0.01, 11.933, 0.181], [0.054, 0.181, 11.838]], "sites_fractional": [["O", 0.0046, 0.4268, 0.5301], ["Si", 0.3115, 0.5921, 0.4075], ["Si", 0.1202, 0.9061, 0.9253], ["O", 0.5942, 0.088, 0.2847], ["Si", 0.2977, 0.0767, 0.8415], ["Si", 0.998, 0.6083, 0.2235], ["O", 0.9324, 0.8987, 0.2287], ["O", 0.9447, 0.8448, 0.6223], ["O", 0.8813, 0.685, 0.2397], ["O", 0.6995, 0.1771, 0.4537], ["O", 0.5707, 0.4126, 0.2655], ["O", 0.6258, 0.5107, 0.5607], ["O", 0.867, 0.183, 0.2855], ["Zr", 0.8121, 0.1696, 0.7642], ["O", 0.1113, 0.3323, 0.3548], ["Zr", 0.0466, 0.1246, 0.3815], ["Si", 0.7971, 0.7543, 0.9414], ["Si", 0.2533, 0.675, 0.1776], ["Si", 0.6193, 0.7684, 0.3643], ["Si", 0.1902, 0.1866, 0.6198], ["O", 0.6465, 0.1255, 0.7858], ["O", 0.2916, 0.7145, 0.4538], ["O", 0.5243, 0.5808, 0.8322], ["O", 0.3161, 0.7961, 0.1767], ["O", 0.5984, 0.9808, 0.4918], ["Si", 0.5424, 0.6451, 0.9511], ["Si", 0.295, 0.6959, 0.9413], ["O", 0.2009, 0.0156, 0.9227], ["O", 0.5885, 0.8836, 0.6949], ["Zr", 0.6476, 0.4872, 0.3914], ["O", 0.4014, 0.4932, 0.6734], ["O", 0.2627, 0.6201, 0.0544], ["O", 0.4638, 0.1473, 0.4665], ["O", 0.9079, 0.2141, 0.8907], ["O", 0.1135, 0.6885, 0.2086], ["Si", 0.9083, 0.9315, 0.0979], ["O", 0.3149, 0.9156, 0.3589], ["Si", 0.5876, 0.0955, 0.419], ["Si", 0.5396, 0.8785, 0.5683], ["O", 0.7627, 0.4611, 0.0672], ["O", 0.8723, 0.0209, 0.73], ["O", 0.1285, 0.2884, 0.9505], ["O", 0.6468, 0.6403, 0.3316], ["Si", 0.8388, 0.1849, 0.1442], ["Si", 0.9607, 0.3106, 0.5876], ["O", 0.4326, 0.7355, 0.9575], ["O", 0.4134, 0.9983, 0.168], ["O", 0.4769, 0.2694, 0.077], ["O", 0.0329, 0.9211, 0.032], ["Si", 0.3948, 0.5271, 0.8051], ["O", 0.9672, 0.7756, 0.4173], ["O", 0.0119, 0.5314, 0.3361], ["O", 0.2314, 0.1116, 0.725], ["O", 0.5388, 0.5478, 0.0484], ["O", 0.8281, 0.8186, 0.8213], ["Si", 0.4878, 0.4795, 0.5673], ["O", 0.1565, 0.8694, 0.5245], ["Si", 0.8067, 0.2466, 0.3958], ["Si", 0.8794, 0.7993, 0.3107], ["O", 0.3379, 0.2932, 0.3547], ["O", 0.4385, 0.5477, 0.4537], ["O", 0.9455, 0.4267, 0.933], ["Si", 0.29, 0.8473, 0.4775], ["O", 0.2462, 0.3421, 0.156], ["O", 0.172, 0.1537, 0.2656], ["O", 0.2976, 0.2689, 0.578], ["O", 0.8415, 0.3042, 0.6608], ["O", 0.9809, 0.5303, 0.1178], ["O", 0.0467, 0.8955, 0.8105], ["O", 0.9439, 0.2656, 0.0955], ["Si", 0.014, 0.8689, 0.5039], ["Zr", 0.601, 0.3979, 0.1076], ["Si", 0.0857, 0.451, 0.4182], ["O", 0.5966, 0.0167, 0.9972], ["O", 0.3509, 0.1772, 0.9111], ["O", 0.7857, 0.3775, 0.3806], ["O", 0.154, 0.1204, 0.5089], ["O", 0.9766, 0.9855, 0.4405], ["O", 0.314, 0.5918, 0.2714], ["O", 0.4939, 0.3545, 0.5129], ["O", 0.2019, 0.7962, 0.9352], ["O", 0.7457, 0.8336, 0.3448], ["O", 0.8562, 0.0583, 0.0997], ["Si", 0.2225, 0.2813, 0.2747], ["Si", 0.3949, 0.2636, 0.4763], ["Si", 0.9219, 0.8943, 0.7455], ["Zr", 0.5742, 0.9813, 0.8336], ["O", 0.3648, 0.4219, 0.8876], ["O", 0.7045, 0.2275, 0.1214], ["O", 0.3928, 0.8799, 0.5659], ["O", 0.0698, 0.254, 0.6563], ["O", 0.4054, 0.9935, 0.812], ["O", 0.5801, 0.7695, 0.497], ["Si", 0.8845, 0.5141, 0.0182], ["Si", 0.9872, 0.2986, 0.9652], ["O", 0.9268, 0.2281, 0.4785], ["O", 0.8688, 0.638, 0.9565], ["Si", 0.3929, 0.8874, 0.2454], ["O", 0.6564, 0.7279, 0.9426], ["Zr", 0.2997, 0.3088, 0.9953], ["Zr", 0.5412, 0.1093, 0.1214], ["O", 0.2093, 0.5069, 0.4552], ["O", 0.5168, 0.8262, 0.2861], ["O", 0.2926, 0.6214, 0.8284], ["O", 0.8181, 0.8443, 0.04]]}, "run_times": ["r²SCAN and HSE06 on the channel's crystal in our DFT code (4 atoms): 11 s on 16 vCPUs (Intel Xeon).", "melt, quench and vibrations of the glass with PET-MAD, 6 runs (105 atoms): 2,096 to 2,919 s each on 4 vCPUs (AMD EPYC).", "r²SCAN relaxation of the glass in our DFT code, 6 runs (105 atoms): 147 to 298 s each on 16 vCPUs (AMD EPYC, Intel Xeon).", "levels of the glass in our DFT code, once with HSE06 and twice with dielectric-dependent PBE0, 6 runs (105 atoms): 172 to 448 s each on 16 vCPUs (AMD EPYC, Intel Xeon).", "melt and quench of the insulator on the channel with PET-MAD, 10 runs (297 atoms): 1,049 to 2,333 s each on 16 vCPUs (AMD EPYC, Intel Xeon).", "r²SCAN relaxation of the stack in our DFT code, 10 runs (387 atoms): 386 to 606 s each on 16 vCPUs (AMD EPYC, Intel Xeon)."]}